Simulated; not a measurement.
{"formula": "Cs5Sb2Br2", "space_group": "Cmce", "property": "orbital make-up of the electronic states", "method": {"name": "r²SCAN+rVV10, with Löwdin's projections of the states", "program": "our DFT code", "known_error": "In our tests on 61 crystals, our DFT code and VASP agreed within 0.05 eV on a centre and 1 point on a share nine times in ten, but another choice of orbitals often changes a share by 10 to 60% of itself, and typically moves a centre by 0.1 eV, or by 0.3 for an early metal's d and 0.7 for a metal's p."}, "notes": ["Our DFT code projects the states on free atoms' orbitals, made orthogonal by Löwdin's method, and our own script averages over energy, so counts and shares are approximate.", "A shell's centre is the mean energy of the middle 80% of its filled states, over all its element's atoms, and its marks are the means around their 10% and 90% points. Its count includes its share of the bonds, so a formally empty shell has one too.", "Energies are from the valence-band top, and states are counted down to −17 eV. A shell may have gaps between its marks, so its centre is a mean and needn't be a level. Weight in a distant band can pull a mark far out, and the centre too.", "The shares of the highest filled and the lowest empty state are means over any states that are degenerate with them. Those within 0.3 eV can differ, since a flatter band nearby can outweigh that state.", "The rest of the states lies in shells that aren't named, such as most elements' outer s, or in no orbital, as between the atoms. Most metals' empty p shells aren't projected on, so their neighbours' counts and shares take in part of that weight.", "The empty d shell of Cs isn't projected on, so the other atoms' shares take in part of that weight.", "These states are calculated without spin–orbit coupling, which would split Br 4p, Cs 5p and Sb 5p.", "The remaining notes are on the crystal's structure and ground state.", "r²SCAN+rVV10 can choose the wrong magnetic order, or give one to a crystal that really has none."], "caution": "The crystal's structure or ground state is in some doubt; see the notes after the results.", "values": {"filled_shells": {"Cs 5p": {"electrons_per_atom": 6.0, "centre_eV": -9.77, "lower_mark_eV": -10.1, "upper_mark_eV": -9.5}, "Sb 5s": {"electrons_per_atom": 1.8, "centre_eV": -8.19, "lower_mark_eV": -10.4, "upper_mark_eV": -6.7}, "Sb 5p": {"electrons_per_atom": 4.1, "centre_eV": -1.27, "lower_mark_eV": -3.6, "upper_mark_eV": -0.1}, "Br 4p": {"electrons_per_atom": 5.8, "centre_eV": -3.94, "lower_mark_eV": -4.1, "upper_mark_eV": -3.8}}, "shares_within_0.3_eV_of_the_valence_band_top_percent": {"Sb 5p": 85, "the rest": 14}, "shares_within_0.3_eV_of_the_conduction_band_bottom_percent": {"Sb 5p": 86, "the rest": 14}, "shares_of_the_highest_filled_state_percent": {"Sb 5p": 86, "the rest": 14}, "shares_of_the_lowest_empty_state_percent": {"Sb 5p": 80, "the rest": 19}}, "structure": {"cell": {"a": 18.934, "b": 9.42, "c": 9.451}, "sites": [["Cs", "4a", 0, 0, 0], ["Cs", "16g", 0.1463, 0.1754, 0.3269], ["Sb", "8f", 0, 0.104, 0.6043], ["Br", "8d", 0.2022, 0, 0]], "relaxed_in": "r²SCAN+rVV10", "starting_structure": "a calculated one from the Alexandria database"}, "ground_state": {"method": "r²SCAN+rVV10", "program": "our DFT code", "energy_above_hull_meV_per_atom": 29, "magnetic_order": "antiferromagnetic"}, "notes_on_the_results": {"notes": ["The highest energy at which Cs 5p holds most of the states is −9.47 eV, and the next band begins 0.40 eV above that.", "The remaining notes are on the crystal's structure and ground state.", "The ground state's band edges weren't searched for again with spin–orbit coupling, so its gap with that may be too wide.", "In r²SCAN+rVV10, a gap as narrow as this crystal's is often half the real one, or less."]}, "run_times": {"this_property": ["Our DFT code, r²SCAN+rVV10 single point with density of states (36 atoms, 3×3×3 k-mesh, 150-point k-mesh for the density of states, spin-polarised): 20 min on 16 vCPUs (Intel Xeon)."]}}